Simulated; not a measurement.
{"formula": "K8Pd3H8", "space_group": "C2/m", "property": "relaxed structure and formation energy", "method": {"name": "r²SCAN", "program": "dft", "known_error": "On compounds other than oxides and halides in our tests, it missed measured formation enthalpies by 0.06 eV per atom and volumes by 1.6% on average. Its competing phases and elements may have used any of our builds. Put on one zero, their energies agreed within 0.13 meV per atom in nine of ten, but about one magnetic run in fifty ended in another state."}, "notes": ["The hull is built from a list of measured and predicted phases of these elements, in the same method. Most of those were relaxed by a learned potential and then loosely by DFT, which in a few left the potential's cell as it was.", "In our tests the cohesive energies of 22 transition metals missed by 0.4 eV per atom on average, and a compound carries its elements' errors in proportion.", "The formation energy leaves out zero-point energy, which matters with so much hydrogen.", "A label such as K1 counts that element's sites, in the structure's order.", "The formation energy is relative to bcc K, fcc Pd (ferromagnetic in r²SCAN, unlike the real metal; the moments lower that metal by about 10 meV per Pd atom) and H₂ molecules.", "Our list of phases has no other structure of this formula, so none was compared."], "structure": {"cell": {"a": 20.379, "b": 5.431, "c": 7.99, "beta": 109.59}, "sites": [["K", "4i", 0.1109, 0, 0.4321], ["K", "4i", 0.1677, 0, 0.9479], ["K", "4i", 0.2895, 0, 0.7056], ["K", "4i", 0.4734, 0, 0.2254], ["Pd", "2a", 0, 0, 0], ["Pd", "4i", 0.3208, 0, 0.3116], ["H", "4i", 0.0202, 0, 0.8133], ["H", "4i", 0.2345, 0, 0.3215], ["H", "4i", 0.3221, 0, 0.0942], ["H", "4i", 0.3878, 0, 0.5138]], "relaxed_in": "r²SCAN", "before_relaxation": {"source": "a calculated one from the Alexandria database", "space_group": "C2/m", "cell": {"a": 20.266, "b": 5.448, "c": 8.009, "beta": 108.92}, "sites": [["K", "4i", 0.11, 0, 0.4381], ["K", "4i", 0.1678, 0, 0.9505], ["K", "4i", 0.2927, 0, 0.7066], ["K", "4i", 0.4727, 0, 0.2269], ["Pd", "2a", 0, 0, 0], ["Pd", "4i", 0.3189, 0, 0.3097], ["H", "4i", 0.019, 0, 0.8092], ["H", "4i", 0.2328, 0, 0.3206], ["H", "4i", 0.3245, 0, 0.0933], ["H", "4i", 0.3941, 0, 0.4964]]}}, "values": {"formation_energy_eV_per_atom": -0.274, "energy_above_hull_meV_per_atom": 36, "cohesive_energy_eV_per_atom": 2.26, "band_gap_eV": 1.01, "gap_is_direct": true, "least_direct_gap_eV": 1.01, "density_g_per_cm3": 2.55, "volume_Å3_per_atom": 21.92, "magnetic_order": "none", "dimensions_of_bonding": 3, "is_polar": false, "nearest_neighbours_Å": {"Pd–H": 1.68, "K–H": 2.73}, "neighbours": {"K1": "4 H (1 at 2.73, 2 at 2.75 and 1 at 2.94 Å) [KH₄, with angles of 94, 95, 121 and 162°]", "K2 and K3": "5 H at 2.75 to 2.97 Å", "K4": "4 H (2 at 2.74, 1 at 2.90 and 1 at 2.91 Å) [KH₄, with angles of 91, 93, 157 and 164°]", "Pd1": "2 H at 1.68 Å (180° apart)", "Pd2": "3 H (1 at 1.73, 1 at 1.75 and 1 at 1.79 Å) [PdH₃ trigonal plane]", "H1 and H4": "1 Pd at 1.68 to 1.73 Å and 4 K at 2.73 to 2.90 Å", "H2 and H3": "1 Pd at 1.75 to 1.79 Å and 5 K at 2.75 to 2.97 Å"}, "shortest_distances_of_other_pairs_Å": {"K–Pd": 3.4, "K–K": 3.56}, "lowest_mixture_of_other_formulas": [{"formula": "K2PdH2", "space_group": "I4/mmm", "share_of_atoms": 0.789, "formation_energy_eV_per_atom": -0.314, "structure_is_by_analogy": true}, {"formula": "KH", "space_group": "Fm-3m", "share_of_atoms": 0.21, "formation_energy_eV_per_atom": -0.292, "structure_is_from": "the Materials Project"}], "energy_above_that_mixture_meV_per_atom": 36}, "notes_on_the_results": {"notes": ["DFT reaches this structure both by itself and after a learned potential has taken the relaxation's first steps. No distortion of lower symmetry was looked for, except any that an order of spins or orbitals brings, so the crystal may be unstable against one.", "No moments survive from a start with parallel spins.", "The band gap is direct, at the zone-boundary point k = (0.5, 0.5, 0). Here k is in the reciprocal axes of the conventional cell.", "At its size, the gap in r²SCAN is typically 20 to 40% too narrow, by our tests, and can be under half the real one."]}, "run_times": {"relaxation_and_ground_state": ["The learned potential PET-MAD, first guess at the structure, which DFT may not use (19 atoms): 12 s on 4 vCPUs (AMD EPYC).", "r²SCAN single point, 2 runs (19 atoms, 24 k-points, spin-polarised): 29 to 46 s each on 4 vCPUs (Intel Xeon).", "r²SCAN single point (19 atoms, 96 k-points): 13 s on 16 vCPUs (Intel Xeon).", "r²SCAN relaxation, 2 runs (19 atoms): 12 s (15 k-points, 6 steps) and 16 s (24 k-points, 7 steps) on 16 vCPUs (Intel Xeon).", "r²SCAN single point with band energies (19 atoms, 24 k-points, bands at 64 k-points): 19 s on 16 vCPUs (Intel Xeon).", "r²SCAN single point with band energies (19 atoms, 24 k-points, bands at 8 k-points): 15 s on 4 vCPUs (Intel Xeon).", "Together these used 23 vCPU-minutes."]}}